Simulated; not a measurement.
{"formula": "C15H15NO4S", "space_group": "P-1", "property": "effective masses", "method": {"name": "r²SCAN+rVV10 without spin–orbit coupling or phonons, as the bare bands' conductivity masses, averaged over each edge's carriers at 300 K", "program": "The DFT code and BoltzTraP2 26.3.1"}, "notes": ["A carrier's mass is the harmonic mean over directions.", "The distance to the next band is the least at one k-point, among the states within 0.1 eV of the edge.", "A density-of-states mass gives the effective density of states at 300 K, and can lie under the conductivity mass where a band isn't parabolic.", "Values are capped at 50 mₑ. A heavier mass is only rough, and the interpolation's noise can make it far too light.", "Coordinates of k are in the reciprocal axes of the conventional cell.", "The remaining notes are on the crystal's structure and ground state.", "In a crystal of molecules, the gap in r²SCAN+rVV10 was typically 35 to 45% narrower than by G₀W₀ in our tests."], "values": {"electron_mass_mₑ": 11, "electron_masses_by_direction_mₑ": {"at 21° from [101]": 5.4, "at 17° from b": 13, "at 22° from the normal to the bc plane": "over 50"}, "electron_density_of_states_mass_mₑ": 6.8, "effective_density_of_conduction_states_at_300_K_per_cm3": 4.5e+20, "conduction_bottom_at": "zone-boundary point k = (0.5, −0.5, 0)", "distance_to_the_next_conduction_band_eV": 0.13, "hole_mass_mₑ": 33, "hole_masses_by_direction_mₑ": {"at 17° from b": 17, "at 20° from [01−1]": 39, "at 10° from the normal to the bc plane": "over 50"}, "hole_density_of_states_mass_mₑ": 12, "effective_density_of_valence_states_at_300_K_per_cm3": 1.1e+21, "valence_top_at": "zone-boundary point k = (0, 0.5, 0)", "distance_to_the_next_valence_band_eV": 0.12}, "structure": {"cell": {"a": 9.132, "b": 9.354, "c": 9.623, "alpha": 71.3, "beta": 63, "gamma": 86.92}, "sites": [["C", "2i", 0.0094, 0.2056, 0.4858], ["C", "2i", 0.0083, 0.3847, 0.2415], ["C", "2i", 0.0397, 0.7589, 0.6379], ["C", "2i", 0.1105, 0.3119, 0.4857], ["C", "2i", 0.1096, 0.4895, 0.2426], ["C", "2i", 0.1469, 0.2689, 0.6284], ["C", "2i", 0.1629, 0.4547, 0.3624], ["C", "2i", 0.1943, 0.8355, 0.7506], ["C", "2i", 0.2816, 0.0439, 0.9643], ["C", "2i", 0.3315, 0.8998, 1.002], ["C", "2i", 0.3808, 0.152, 0.8124], ["C", "2i", 0.427, 0.0271, 0.2637], ["C", "2i", 0.476, 0.8617, 0.889], ["C", "2i", 0.4728, 0.8819, 0.3024], ["C", "2i", 0.4737, 0.2953, 0.0728], ["H", "2i", 0.031, 0.5845, 0.8533], ["H", "2i", 0.0303, 0.9044, 0.4179], ["H", "2i", 0.0923, 0.8089, 0.8757], ["H", "2i", 0.1447, 0.6008, 0.1485], ["H", "2i", 0.167, 0.0708, 0.0513], ["H", "2i", 0.2378, 0.54, 0.3634], ["H", "2i", 0.2697, 0.7404, 0.7426], ["H", "2i", 0.2695, 0.9376, 0.72], ["H", "2i", 0.2549, 0.8167, 0.1218], ["H", "2i", 0.3135, 0.0541, 0.3528], ["H", "2i", 0.3611, 0.4285, 0.4976], ["H", "2i", 0.3408, 0.2931, 0.1137], ["H", "2i", 0.3958, 0.7962, 0.4201], ["H", "2i", 0.4617, 0.6409, 0.0591], ["H", "2i", 0.4981, 0.6416, 0.8625], ["O", "2i", 0.0669, 0.1657, 0.7571], ["O", "2i", 0.135, 0.8698, 0.6307], ["O", "2i", 0.1778, 0.3483, 0.9037], ["O", "2i", 0.4652, 0.445, 0.6872], ["N", "2i", 0.278, 0.3551, 0.6091], ["S", "2i", 0.322, 0.3352, 0.7633]], "relaxed_in": "r²SCAN+rVV10", "starting_structure": "a measured one from the Crystallography Open Database"}, "ground_state": {"method": "r²SCAN+rVV10", "program": "dft", "energy_above_hull_meV_per_atom": 217, "magnetic_order": "none"}, "notes_on_the_results": {"notes": ["Electrons, whose edge lies at the zone-boundary point k = (0.5, −0.5, 0): 5.37 mₑ at 21° from [101], 13.4 at 17° from b and 56 at 22° from the normal to the bc plane, with a harmonic mean of 10.8. Their density-of-states mass, with all bands and valleys, is 6.84 mₑ. At the edge's own wavevector, the next band lies 0.30 eV higher. Among the states within 0.1 eV of the edge, that vertical distance falls to about 0.13 eV.", "The valence band comes within 0.02 eV of its top at the zone-boundary point k = (0.5, −0.5, 0) too.", "Holes, whose edge lies at the zone-boundary point k = (0, 0.5, 0): 17.1 mₑ at 17° from b, 39.3 at 20° from [01−1] and 130 at 10° from the normal to the bc plane, with a harmonic mean of 32.7. Their band comes within 0.02 eV of that edge at the zone-boundary point k = (0.5, −0.5, 0), where the gap counts as direct. Their density-of-states mass, with all bands and valleys, is 12.2 mₑ. At the edge's own wavevector, the next band lies 0.24 eV lower. Among the states within 0.1 eV of the edge, that vertical distance falls to about 0.12 eV.", "The remaining notes are on the crystal's structure and ground state.", "Its volume ends 7% smaller than in the measured structure from which it began. The calculation leaves out thermal and zero-point expansion."], "on_the_method": {"known_error": "We have no test on crystals of molecules or on bands as narrow as its electrons' and holes', whose masses depend strongly on the functional, and whose real carriers often hop as small polarons."}}, "run_times": {"this_property": ["r²SCAN+rVV10 single point with band energies, 4 runs (72 atoms, 18 k-points): from 58 s (bands at 51 k-points) to 2.9 min (bands at 320 k-points) on 16 vCPUs (Intel Xeon), summing to 6.4 min.", "BoltzTraP2, band interpolation and Boltzmann transport (72 atoms, 4 bands, 214 irreducible k-points): 2 s on 4 vCPUs (AMD EPYC).", "Together these used 1.7 vCPU-hours."]}}